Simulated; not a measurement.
{"formula": "VSn2", "space_group": "I4/mcm", "property": "relaxed structure and formation energy", "method": {"name": "r²SCAN", "program": "dft", "known_error": "On magnetic metals in our tests, it missed measured formation enthalpies by 0.08 eV per atom and volumes by 2% on average. Its competing phases and elements may have used any of our builds. Put on one zero, their energies agreed within 0.13 meV per atom in nine of ten, but about one magnetic run in fifty ended in another state."}, "notes": ["A learned potential took the relaxation's first steps, and DFT finished it. No distortion of lower symmetry was looked for, except any that an order of spins or orbitals brings, so the crystal may be unstable against one.", "The values with spin–orbit coupling rest on a further run, with no atom moved and the spins started along c. All the others leave it out.", "The hull is built from a list of measured and predicted phases of these elements, in the same method. Most of those were relaxed by a learned potential and then loosely by DFT, which in a few left the potential's cell as it was.", "In our tests the cohesive energies of 22 transition metals missed by 0.4 eV per atom on average, and a compound carries its elements' errors in proportion.", "The states at the Fermi level are averaged over about 0.1 eV.", "The formation energy is relative to bcc V and grey Sn.", "r²SCAN puts grey tin, the reference for Sn, about 0.1 eV per atom too far below white tin, the metal (against the real difference in Mehl et al., arXiv:2010.07168). So a metal's formation energy can be about 0.1 eV too high for each Sn atom, as our fit to measured intermetallics also finds, with a wide scatter. That changes its energy above the hull only where elemental Sn is a competing phase.", "r²SCAN can give a metal moments that are too large, or that the real one lacks, and can choose the wrong order.", "r²SCAN's large moments on V made several metals' volumes over 5% too large in our tests."], "values": {"formation_energy_eV_per_atom": -0.081, "energy_above_hull_meV_per_atom": 4, "cohesive_energy_eV_per_atom": 3.81, "band_gap_eV": 0.0, "states_at_fermi_level_per_eV_per_atom": 0.32, "unenhanced_sommerfeld_coefficient_mJ_per_K2_per_mol_of_atoms": 0.75, "density_g_per_cm3": 7.63, "volume_Å3_per_atom": 20.93, "magnetic_order": "antiferromagnetic", "kind_of_order_is_decided_in_this_method": true, "net_moment_μB_per_formula_unit": 0.0, "formation_energy_with_spin_orbit_eV_per_atom": -0.078, "band_gap_with_spin_orbit_eV": 0.0, "states_at_fermi_level_with_spin_orbit_per_eV_per_atom": 0.32, "dimensions_of_bonding": 3, "is_polar": false, "nearest_neighbours_Å": {"V–V": 2.74, "V–Sn": 2.88}, "neighbours": {"V": "2 V at 2.74 Å and 8 Sn at 2.88 Å", "Sn": "4 V at 2.88 Å and 11 Sn at 3.11 to 3.59 Å"}, "lowest_mixture_of_other_formulas": [{"formula": "V2Sn", "space_group": "I4/mmm", "share_of_atoms": 0.5, "formation_energy_eV_per_atom": -0.17, "structure_is_from": "OQMD"}, {"formula": "Sn", "share_of_atoms": 0.5}], "energy_above_that_mixture_meV_per_atom": 4}, "measured": ["Measured on VSn2 (Fddd): volume 20.24 Å³/atom (diffraction)."], "structure": {"cell": {"a": 6.774, "c": 5.473}, "sites": [["V", "4a", 0, 0, 0.25], ["Sn", "8h", 0.1624, 0.6624, 0]], "relaxed_in": "r²SCAN", "before_relaxation": {"source": "a calculated one from the Alexandria database", "space_group": "I4/mcm", "cell": {"a": 6.787, "c": 5.32}, "sites": [["V", "4a", 0, 0, 0.25], ["Sn", "8h", 0.1633, 0.6633, 0]]}}, "notes_on_the_results": {"notes": ["Another structure of this formula, a measured one (COD 1528218) in space group Fddd, lies 33 meV per atom above the crystal.", "The relaxed crystal is itself among the listed phases, one built by analogy."]}, "run_times": {"relaxation_and_ground_state": ["The learned potential PET-OMat, first guess at the structure, which DFT may not use (6 atoms): 9 s on 4 vCPUs (AMD EPYC).", "r²SCAN single point, 17 runs: from 5 s (6 atoms, 360 k-points, light settings) to 22 s (12 atoms, 160 k-points, spin-polarised, light settings) on 4 vCPUs (AMD EPYC), summing to 3.4 min.", "r²SCAN single point, 7 runs (spin-polarised): from 7 s to 16 s (both of those: 12 atoms, 180 k-points, light settings) on 16 vCPUs (AMD EPYC), summing to 81 s.", "r²SCAN relaxation, 5 runs (spin-polarised): from 9 s (6 atoms, 7×7×7 k-mesh, 5 steps) to 13 s (12 atoms, 160 k-points, 5 steps) on 16 vCPUs (AMD EPYC), summing to 56 s.", "r²SCAN single point with band energies (12 atoms, 360 k-points, bands at 108 k-points, spin-polarised): 18 s on 16 vCPUs (AMD EPYC).", "r²SCAN single point with density of states (12 atoms, 108 k-points, 864-point k-mesh for the density of states, spin-polarised): 14 s on 16 vCPUs (AMD EPYC).", "r²SCAN+SOC single point with density of states (12 atoms, 108 k-points, 864-point k-mesh for the density of states): 46 s on 16 vCPUs (AMD EPYC).", "Together these used 72 vCPU-minutes."]}}